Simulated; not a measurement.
{"property": "core-level binding energies and their shifts (XPS)", "surface": "amorphous HfO₂ with 6.7 OH per nm²", "species": "CF3COOH (trifluoroacetic acid), after a reaction on the surface. It is split into C2F3O2 (bonded to the surface's Hf) and H (bonded to the surface's O). Within the adsorbate 1 O–H bond opened.", "structure_from": "r²SCAN+rVV10 in our DFT code relaxed it, after a search with a learned potential. That search was for the whole adsorbate and met this product on the way, so other products may lie lower, and the barrier to it wasn't calculated. In that functional it lies at -1.82 eV from the clean slab and the free adsorbate.", "series": ["Core levels of the products of the adsorption of the carboxylic acids, RCOOH, on amorphous HfO₂ with 6.7 OH per nm², changing the group R", "Core levels of the products of the adsorption of CF3COOH on hydroxylated amorphous oxides, changing the oxide"], "slab": "The slab was cut from a glass that the learned potential PET-MAD-S 1.6 quenched from the melt, and that r²SCAN+rVV10 relaxed to zero stress. Its lower part is held, and carries three split water molecules. That potential placed the water, and annealed the slab, and r²SCAN+rVV10 then chose among several forms. Here its cell has 65 O, 28 Hf, 15 H, 2 C and 3 F in all, on 1.19 nm², which makes 0.84 of the added species per nm². This is one patch of 1.2 nm² of one glass, whose sites differ from each other and from other patches'.", "definition": "A binding energy is the energy that takes one electron out of that atom's core shell, with the other electrons relaxed and the nuclei held, as in the main line of an X-ray photoelectron spectrum (XPS). It counts from the clean face's vacuum level, with the substrate's own lines held where they are on the clean face, as spectra are aligned in practice. A measured spectrum counts from the sample's Fermi level, and so lies several eV lower, so it's the distances between the lines here, the substrate's included, that compare with one. A shift is this line less the other, so that a positive one is a higher binding energy. Its initial-state part is the change in the depth of the shell's Kohn–Sham level without a hole, and its final-state part is the rest, which is negative where the hole is better screened. Satellites, multiplets and vibrations are left out.", "method": "Plane-wave PAW DFT in VASP 6.6.1, in r²SCAN, HSE06 and PBEsol, all on that one structure, with a cutoff of 450 eV, real-space projectors, Gaussian smearing of 0.05 eV, the Γ point, and the Coulomb kernel cut off across the vacuum. The PAW files are O, Hf_sv_GW, H, C and F. Each energy is the difference of two self-consistent total energies, with and without the hole (ΔSCF). The hole is spherical and has no spin, and the rest of the core is frozen. The runs have no spin. The electron leaves the slab. Our own classical correction turns the thin slab, with a hole in every cell, into a thick solid with one hole. It treats the hole as a charge in a layered dielectric (after Komsa and Pasquarello, Phys. Rev. Lett. 110, 095505, 2013), whose permittivity is the slab's own answer to a field in r²SCAN. With a hole the bands' fillings are held, with few or no empty bands, so VASP's warnings of too few bands and of their order are expected. The energy is minimised until a step gains under 3 meV, or for at most 16 steps (twice, if those still gain over 30), in PBEsol from the ground state's orbitals, and then in each other functional from the last one's. That aims at the state which grows out of the ground state, though where the hole pulls an empty level down, electrons can drift into it. Charges are Bader's, from critic2, and count the hole's own. They're only a rough guide to a shift, since a hole makes its atom's basin swell, and the border between two atoms of one element moves easily. So a species' gain of Bader electrons overstates what the hole draws from the slab, most of all where its atom is bonded to the surface. A bond here is a distance within about 0.4 Å of the sum of two covalent radii.", "scale": "The calculation gives only differences, so each functional is made to match one measured line of each element, which no shift depends on: O 1s at 539.9 eV in H2O gas (as given by Ozaki et al., 2016); F 1s at 694.31 eV in HF gas (as given by Beach, 1985); C 1s at 290.84 eV in CH4 gas (as given by Wang and Chong, 2025); Hf 4f7/2 at 14.2 eV from the Fermi level in hafnium (as given by the X-Ray Data Booklet), with HSE06 made to match r²SCAN on HfCl4 gas instead. ", "known_errors": "Our lab check was on OH, water and small molecules on oxides, half of them on TiO₂. r²SCAN missed 14 measured shifts between two lines of one element in one sample by 0.30 eV on average, or 11% of their mean size (HSE06 by 0.31 eV and PBEsol by 0.29 eV), and by 1.1 at most, and had the right sign in 14 of the 14 of 0.2 eV or more. It missed 4 distances between lines of unlike elements by 0.34 eV on average, or 0.16% (HSE06 by 0.26 eV and PBEsol by 0.53 eV), and by 0.5 at most. That met our own marks. It had no case like this one, with such a species on this sort of substrate, so these values' errors may be larger. A transition metal's own line in a compound is less sure: r²SCAN missed 6 measured shifts of Ti, Cr, Fe and Co between gases by 0.45 eV on average, or 18% (HSE06 by 0.30 eV). The scale of Hf is set in a metallic crystal, and carries over to other materials less well. On such scales r²SCAN's binding energies of gases were off from measurements by -0.1 to +0.1 eV for Sn, -1.2 to -0.3 eV for Ti, -1.1 to -0.3 eV for Cr, +0.3 to +0.4 eV for Fe and +0.2 to +0.9 eV for Co (at most 0.3%), and no other element was tested. A distance between such a line and another element's has that error too, and shifts between like compounds should be surer. On the molecules by which we chose the PAW files, r²SCAN's shifts differed on average from those of all-electron PySCF, whose whole core relaxes, by 0.03 eV for O (2%; 8 molecules; 0.05 eV in the final-state part alone), 0.03 eV for F (3%; 8 molecules; 0.01 eV in the final-state part alone), 0.05 eV for C (1%; 10 molecules; 0.03 eV in the final-state part alone) and 0.04 eV for Hf (2%; 3 molecules; 0.25 eV in the final-state part alone). In tests on a few insulators and semiconductors, a line moved by 0.03 eV on average and 0.16 at most with the holes twice as far apart, at the same coverage (21 holes, in PBEsol); by 0.03 eV on average and 0.10 at most with a thicker slab (9 holes, in PBEsol); by 0.01 eV on average and 0.08 at most with a finer k-mesh (15 holes, in PBEsol); by 0.03 eV on average and 0.13 at most with a cutoff of 600 eV and exact projectors (9 holes, in r²SCAN). Between our thin slabs of one compound, the distance of the substrate's own lines from each other varies by up to about 0.4 eV (0.7 in SrTiO₃). No shift of a surface species from a free molecule was checked against measurements, and such a one also has the error of the face's vacuum level. The lines are for this coverage, and include the field of the species in the other cells. In three PBEsol tests outside metals, a quarter of the coverage moved a line by 0.14 to 0.37 eV, or 14 to 27% of the species' change to the vacuum level. A line also depends on its structure: bonds 0.02 Å shorter moved one molecule's Hf 4f by 0.22 eV.", "substrate": {"about": "Its own lines are of a hole on one atom near the clean slab's middle, which is only 6 Å under its outermost atoms, moved by their initial-state shifts to the mean of that element's atoms there.", "binding_energy_eV": {"Hf 4f7/2": {"r²SCAN": 20.53, "HSE06": 20.5, "PBEsol": 20.19}, "O 1s": {"r²SCAN": 534.35, "HSE06": 534.35, "PBEsol": 534.51}}, "standard_deviation_of_those_atoms'_levels_in_r²SCAN_eV": {"Hf": 0.2, "O": 0.3}, "electronic_permittivity_in_the_slab's_middle_in_r²SCAN": 4.4, "change_of_the_vacuum_level_from_the_clean_face's_in_r²SCAN_eV": 0.06}, "lines": [{"line": "O 1s", "atom": "O1", "which_is": "O in C2F3O2, bonded to C, and to Hf of the surface", "atoms_like_it_with_itself": 2, "bond_lengths_ang": {"C": [1.26], "surface Hf": [2.3]}, "height_over_the_clean_face's_outermost_heavy_atom_ang": -1.2, "binding_energy_eV": {"r²SCAN": 536.85, "HSE06": 536.85, "PBEsol": 536.83}, "shifts": [{"from": "the substrate's own line", "eV": {"r²SCAN": 2.51, "HSE06": 2.51, "PBEsol": 2.32}, "initial-state_part_in_r²SCAN_eV": 1.34, "final-state_part_in_r²SCAN_eV": 1.17}, {"from": "free CF3COOH's O bonded to C", "eV": {"r²SCAN": -2.61, "HSE06": -2.64, "PBEsol": -2.65}, "initial-state_part_in_r²SCAN_eV": -0.81, "final-state_part_in_r²SCAN_eV": -1.8}], "in_r²SCAN": {"bader_charge_without_and_with_the_hole_e": [-1.23, -0.7], "species'_gain_of_bader_electrons_with_the_hole": 0.15, "correction_for_the_hole's_images_already_included_eV": 2.72}}, {"line": "F 1s", "atom": "F2", "which_is": "F in C2F3O2, bonded to C", "atoms_like_it_with_itself": 3, "bond_lengths_ang": {"C": [1.34]}, "height_over_the_clean_face's_outermost_heavy_atom_ang": 1.5, "binding_energy_eV": {"r²SCAN": 693.17, "HSE06": 693.27, "PBEsol": 693.08}, "shifts": [{"from": "free CF3COOH's F bonded to C", "eV": {"r²SCAN": -1.4, "HSE06": -1.35, "PBEsol": -1.46}, "initial-state_part_in_r²SCAN_eV": -0.49, "final-state_part_in_r²SCAN_eV": -0.91}], "in_r²SCAN": {"bader_charge_without_and_with_the_hole_e": [-0.66, 0.08], "species'_gain_of_bader_electrons_with_the_hole": 0.09, "correction_for_the_hole's_images_already_included_eV": 3.14}}, {"line": "C 1s", "atom": "C3", "which_is": "C in C2F3O2, bonded to 2 O and C", "atoms_like_it_with_itself": 1, "bond_lengths_ang": {"O": [1.25, 1.26], "C": [1.54]}, "height_over_the_clean_face's_outermost_heavy_atom_ang": -0.5, "rerun": "So r²SCAN and HSE06 were run again from r²SCAN's own ground state, which stops sooner, with less of that transfer, and those are the values here. Where a transfer is real, the first value may be the better one. PBEsol's correction for the images takes the new dipole too. At first r²SCAN gave 293.43 eV.", "doubt": "Its energy was slow to settle, probably as electrons drifted into a level that the hole pulls down. So every functional's value may include some or all of that transfer, and a measured line may be split, or lie higher. ", "binding_energy_eV": {"r²SCAN": 293.59, "HSE06": 293.92, "PBEsol": 293.34}, "shifts": [{"from": "free CF3COOH's C bonded to 2 O and C", "eV": {"r²SCAN": -2.81, "HSE06": -2.73, "PBEsol": -2.9}, "initial-state_part_in_r²SCAN_eV": -0.99, "final-state_part_in_r²SCAN_eV": -1.82}], "in_r²SCAN": {"bader_charge_without_and_with_the_hole_e": [1.77, 0.58], "species'_gain_of_bader_electrons_with_the_hole": 0.25, "correction_for_the_hole's_images_already_included_eV": 2.74}}, {"line": "C 1s", "atom": "C4", "which_is": "C in C2F3O2, bonded to 3 F and C", "atoms_like_it_with_itself": 1, "bond_lengths_ang": {"F": [1.34, 1.34, 1.35], "C": [1.54]}, "height_over_the_clean_face's_outermost_heavy_atom_ang": 0.9, "binding_energy_eV": {"r²SCAN": 297.33, "HSE06": 297.65, "PBEsol": 297.07}, "shifts": [{"from": "free CF3COOH's C bonded to 3 F and C", "eV": {"r²SCAN": -1.81, "HSE06": -1.73, "PBEsol": -1.85}, "initial-state_part_in_r²SCAN_eV": -0.67, "final-state_part_in_r²SCAN_eV": -1.14}], "in_r²SCAN": {"bader_charge_without_and_with_the_hole_e": [1.85, 0.92], "species'_gain_of_bader_electrons_with_the_hole": 0.12, "correction_for_the_hole's_images_already_included_eV": 3.03}}, {"line": "Hf 4f7/2", "atom": "Hf5", "which_is": "surface Hf bonded to 6 O, and to 2 O of the species", "atoms_like_it_with_itself": 1, "bond_lengths_ang": {"O": [2.04, 2.08, 2.09, 2.15, 2.27, 2.34], "species O": [2.3, 2.54]}, "height_over_the_clean_face's_outermost_heavy_atom_ang": -3.1, "binding_energy_eV": {"r²SCAN": 21.01, "HSE06": 21.02, "PBEsol": 20.62}, "shifts": [{"from": "the substrate's own line", "eV": {"r²SCAN": 0.49, "HSE06": 0.52, "PBEsol": 0.44}, "initial-state_part_in_r²SCAN_eV": 0.42, "final-state_part_in_r²SCAN_eV": 0.07}], "in_r²SCAN": {"bader_charge_without_and_with_the_hole_e": [2.67, 2.81], "correction_for_the_hole's_images_already_included_eV": 2.42}}, {"line": "O 1s", "atom": "O6", "which_is": "surface O bonded to 2 H and Hf", "atoms_like_it_with_itself": 1, "bond_lengths_ang": {"H": [0.97, 1.02], "Hf": [2.17]}, "hydrogen_bonds": ["donated to O, 1.57 Å from the H", "donated to O, 1.90 Å from the H"], "height_over_the_clean_face's_outermost_heavy_atom_ang": -1.2, "binding_energy_eV": {"r²SCAN": 538.3, "HSE06": 538.33, "PBEsol": 538.17}, "shifts": [{"from": "the substrate's own line", "eV": {"r²SCAN": 3.95, "HSE06": 3.98, "PBEsol": 3.66}, "initial-state_part_in_r²SCAN_eV": 2.26, "final-state_part_in_r²SCAN_eV": 1.69}], "in_r²SCAN": {"bader_charge_without_and_with_the_hole_e": [-1.35, null], "correction_for_the_hole's_images_already_included_eV": 2.65}}], "agreement_of_the_functionals": {"shifts_whose_sign_they_agree_on": 7, "shifts_whose_sign_they_disagree_on": 0, "their_mean_span": "0.15 eV, or 7% of the shifts' mean size"}, "clean_face's_top_atoms'_binding_energies_in_r²SCAN_eV": ["O bonded to H and 2 Hf, 2.6 Å deep: 535.39", "O bonded to H and 2 Hf, 1.3 Å deep: 536.52", "Hf bonded to 6 O, 3.3 Å deep: 20.79", "O bonded to H and Hf, 1.5 Å deep: 535.20", "Hf bonded to 7 O, 3.3 Å deep: 20.74", "O bonded to 3 Hf, 3.4 Å deep: 534.43", "O bonded to 4 Hf, 3.5 Å deep: 533.94", "O bonded to 4 Hf, 3.2 Å deep: 534.44"], "structure": {"about": "In Å, with z along the outward normal. The atoms with lines are numbered, and the rest of the species and the slab's nearest atoms follow.", "cell_ang": [[11.045, 0.0, 0.0], [-0.301, 10.819, 0.0], [0.0, 0.0, 25.0]], "atoms": ["O1 0.00 0.00 0.00", "F2 0.17 0.16 2.75", "C3 0.17 -1.04 0.69", "C4 0.77 -0.84 2.09", "Hf5 -0.66 -1.08 -1.92", "O6 -1.36 -4.66 -0.02", "O -0.08 -2.19 0.29", "F 0.68 -1.95 2.84", "F 2.08 -0.53 1.98", "H -0.95 -3.88 0.39", "H -2.04 -5.16 0.56", "O -1.58 -1.60 -3.67", "O 1.36 -1.56 -1.95", "O 0.26 0.48 -2.96", "O -2.40 -1.28 -0.66", "Hf -0.75 -5.42 -1.97", "O -2.06 0.69 -2.18", "O -0.36 -3.36 -2.35", "O -3.11 -6.14 1.15", "O -2.38 -6.61 -1.46", "H -2.73 -2.12 -0.34", "H -2.65 -6.69 1.79", "H -2.39 1.93 0.18", "O 1.25 -5.24 -1.63", "Hf 2.18 -0.18 -3.29", "Hf -0.88 -3.32 -4.49", "Hf -3.77 0.24 -1.30", "Hf -1.08 1.87 -3.65", "Hf 1.89 -3.45 -2.50", "H -2.48 -7.09 -2.40"]}, "run_times": ["the ground state of a slab in VASP, in PBEsol and then r²SCAN and then HSE06, with its answer to a field (113 atoms): 1,853 s on 16 vCPUs (Intel Xeon).", "a core hole of a slab in VASP, in PBEsol and then r²SCAN and then HSE06, 6 runs (113 atoms): 1,237 to 1,857 s each on 16 vCPUs (AMD EPYC).", "a core hole of a slab in VASP, in r²SCAN and then HSE06 (113 atoms): 1,665 s on 16 vCPUs (Intel Xeon)."]}